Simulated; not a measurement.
{"formula": "Rb2NaWF6", "space_group": "Fm-3m", "property": "band gap", "method": {"name": "HSE06, without phonons or spin–orbit coupling", "program": "dft", "known_error": "In our one test on a magnet of a 4d or 5d metal HSE06's gap was about 2 eV wider than the measured one, and in 44 magnetic insulators of 3d metals it missed by 0.7 eV on average."}, "notes": ["The least direct gap is taken within one spin.", "Excitations within a partly filled d shell can absorb light far below this gap.", "Spin–orbit coupling, which is left out, may change this gap.", "An atomic sphere holds only a third to three quarters of a 4d or 5d ion's spin.", "The remaining notes are on the crystal's structure and ground state.", "The gap in r²SCAN+U may be too narrow, but a U on Mo or W can also open a gap in a crystal that is really a metal.", "The magnetic orders were compared without spin–orbit coupling, which is strong on W, and can change which is lowest.", "r²SCAN+U can choose the wrong magnetic order, or give one to a crystal that really has none."], "caution": "The crystal's structure or ground state is in some doubt; see the notes after the results.", "values": {"band_gap_eV": 3.22, "gap_type": "indirect", "valence_top_at": "X", "conduction_bottom_at": "Γ", "least_direct_gap_eV": 3.4, "least_direct_gap_at": "Γ", "band_gap_with_spin_orbit_eV": null, "sizes_of_the_largest_moments_within_atomic_spheres_μB": {"W": 1.49}}, "structure": {"cell": {"a": 8.632}, "sites": [["Rb", "8c", 0.25, 0.25, 0.25], ["Na", "4a", 0, 0, 0], ["W", "4b", 0.5, 0.5, 0.5], ["F", "24e", 0.2598, 0, 0]], "relaxed_in": "r²SCAN+U (U = 3 eV on W)", "starting_structure": "a calculated one from the Alexandria database"}, "ground_state": {"method": "r²SCAN+U", "program": "dft", "energy_above_hull_meV_per_atom": 0, "band_gap_eV": 3.48, "band_gap_with_spin_orbit_eV": 3.33, "magnetic_order": "ferromagnetic", "kind_of_order_is_decided_in_this_method": false}, "notes_on_the_results": {"notes": ["Both edges belong to the majority spin.", "HSE06 with spin–orbit coupling isn't set up here for magnets. The change that the coupling makes in r²SCAN+U would leave a gap of 3.07 eV, but what it does to this partly filled shell there needn't hold in HSE06.", "The remaining notes are on the crystal's structure and ground state.", "The lowest calculated mixture of competing phases rests on the fitted energy of W, with which that metal's compounds are usually off by 0.1 eV for each of its atoms, and seldom by over 0.3. Alloys and other metal-rich compounds of W are left out in r²SCAN+U, and one of them might lower the mixture.", "The magnetic order is undecided, since the lowest states are too close to rank with confidence.", "The gap depends on the order: in r²SCAN+U and on the same k-points, another state, with opposed spins and no net moment, has a gap that is 0.18 eV wider."]}, "run_times": {"this_property": ["HSE06 single point with band energies (10 atoms, 3×3×3 k-mesh, bands at 3 k-points, spin-polarised): 10 s on 16 vCPUs (AMD EPYC).", "PBEsol+U single point (10 atoms, 16 k-points, spin-polarised): 6 s on 4 vCPUs (Intel Xeon).", "HSE06 single point (10 atoms, 3×3×3 k-mesh, spin-polarised): 8 s on 16 vCPUs (Intel Xeon).", "Together these used 5.2 vCPU-minutes."]}}